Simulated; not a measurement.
{"formula": "TaMnIrAl", "space_group": "F-43m", "property": "orbital make-up of the electronic states", "method": {"name": "r²SCAN, with Löwdin's projections of the states", "program": "our DFT code", "known_error": "In our tests on 61 crystals, our DFT code and VASP agreed within 0.05 eV on a centre and 1 point on a share nine times in ten, but another choice of orbitals often changes a share by 10 to 60% of itself, and typically moves a centre by 0.1 eV, or by 0.3 for an early metal's d and 0.7 for a metal's p."}, "notes": ["Our DFT code projects the states on free atoms' orbitals, made orthogonal by Löwdin's method, and our own script averages over energy, so counts and shares are approximate.", "A shell's centre is the mean energy of the middle 80% of its filled states, over all its element's atoms, and its marks are the means around their 10% and 90% points. Its count includes its share of the bonds, so a formally empty shell has one too.", "Energies are from the valence-band top, and states are counted down to −12 eV, or −17 for Ta 5d and Al 3p. A shell may have gaps between its marks, so its centre is a mean and needn't be a level. Weight in a distant band can pull a mark far out, and the centre too.", "The shares of the highest filled and the lowest empty state are means over any states that are degenerate with them. Those within 0.3 eV can differ, since a flatter band nearby can outweigh that state.", "The rest of the states lies in shells that aren't named, such as most elements' outer s, or in no orbital, as between the atoms. Most metals' empty p shells aren't projected on, so their neighbours' counts and shares take in part of that weight.", "These states are calculated without spin–orbit coupling, which would split Ir 5d and Ta 5d.", "The remaining notes are on the crystal's structure and ground state.", "In an intermetallic compound, boride, carbide or silicide of a transition metal, the gap in r²SCAN can be too wide as well as too narrow."], "structure": {"cell": {"a": 6.078}, "sites": [["Ta", "4a", 0, 0, 0], ["Mn", "4c", 0.25, 0.25, 0.25], ["Ir", "4d", 0.75, 0.75, 0.75], ["Al", "4b", 0.5, 0.5, 0.5]], "relaxed_in": "r²SCAN", "starting_structure": "a calculated one from the Open Quantum Materials Database"}, "values": {"filled_shells": {"Ta 5d": {"electrons_per_atom": 3.9, "centre_eV": -3.53, "lower_mark_eV": -6.2, "upper_mark_eV": -1.4}, "Mn 3d": {"electrons_per_atom": 6.1, "centre_eV": -1.32, "lower_mark_eV": -3.8, "upper_mark_eV": -0.6}, "Ir 5d": {"electrons_per_atom": 7.9, "centre_eV": -4.14, "lower_mark_eV": -5.8, "upper_mark_eV": -1.8}, "Al 3p": {"electrons_per_atom": 2.4, "centre_eV": -4.06, "lower_mark_eV": -6.9, "upper_mark_eV": -1.5}}, "shares_within_0.3_eV_of_the_valence_band_top_percent": {"Mn 3d": 63, "Ir 5d": 17, "Ta 5d": 11, "Al 3p": 2, "the rest": 6}, "shares_within_0.3_eV_of_the_conduction_band_bottom_percent": {"Ta 5d": 88, "Ir 5d": 3, "Mn 3d": 3, "Al 3p": 3, "the rest": 4}, "shares_of_the_highest_filled_state_percent": {"Mn 3d": 56, "Ta 5d": 18, "Ir 5d": 17, "Al 3p": 1, "the rest": 8}, "shares_of_the_lowest_empty_state_percent": {"Ta 5d": 97, "the rest": 3}}, "ground_state": {"method": "r²SCAN", "program": "our DFT code", "energy_above_hull_meV_per_atom": 0, "magnetic_order": "none"}, "run_times": {"this_property": ["Our DFT code, r²SCAN single point with density of states (4 atoms, 8×8×8 k-mesh, 16×16×16 k-mesh for the density of states): 11 s on 4 vCPUs (AMD EPYC)."]}}